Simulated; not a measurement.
{"formula": "AgAlCl5", "space_group": "C2/c", "property": "Bader charges", "method": {"name": "r²SCAN+rVV10, with Bader's analysis of the density", "program": "our DFT code", "known_error": "In our tests on over 100 crystals, our DFT code's and VASP's mean charges of an element differed by 0.01 e in the median, and by about 0.3 e at most, in perchlorates, where our DFT code's match a calculation with all the electrons."}, "notes": ["Sites are numbered by element in the order of the structure's list, and are given only where an element's atoms differ by 0.05 e or more.", "A Bader charge is not an oxidation state: in a salt it's usually smaller, and in an alloy it also counts how the atoms share the space.", "Our own script averages the atoms' charges, and gives any maximum of the density on a bond between two like atoms of a non-metal or metalloid to those atoms.", "The remaining notes are on the crystal's structure and ground state.", "r²SCAN+rVV10 can choose the wrong magnetic order, or give one to a crystal that really has none."], "caution": "The crystal's structure or ground state is in some doubt; see the notes after the results.", "values": {"mean_charges_e": {"Ag": 0.86, "Al": 2.46, "Cl": -0.66}, "charges_of_unlike_sites_e": {"Cl1": -0.4, "Cl2": -0.67, "Cl3": -0.79}, "mean_basin_volumes_Å3": {"Ag": 17.3, "Al": 4.6, "Cl": 31.7}}, "structure": {"cell": {"a": 9.049, "b": 10.161, "c": 8.642, "beta": 111.03}, "sites": [["Ag", "4a", 0, 0, 0], ["Al", "4e", 0, 0.3262, 0.25], ["Cl", "4e", 0, 0.8937, 0.25], ["Cl", "8f", 0.1398, 0.2031, 0.1477], ["Cl", "8f", 0.1647, 0.4366, 0.4441]], "relaxed_in": "r²SCAN+rVV10", "starting_structure": "a calculated one from the Alexandria database"}, "ground_state": {"method": "r²SCAN+rVV10", "program": "our DFT code", "energy_above_hull_meV_per_atom": 32, "magnetic_order": "antiferromagnetic"}, "notes_on_the_results": {"notes": ["The basins leave out 3% of the cell, where the density is under 0.001 electrons per bohr³.", "The remaining notes are on the crystal's structure and ground state.", "In r²SCAN+rVV10, a gap as narrow as this crystal's is often half the real one, or less."]}, "run_times": {"this_property": ["Our DFT code, r²SCAN+rVV10 single point with Bader charges (28 atoms, 60 k-points, spin-polarised): 56 s on 16 vCPUs (AMD EPYC)."]}}